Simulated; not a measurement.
{"formula": "Cs2CoTiS4", "space_group": "Fddd", "property": "effective masses", "method": {"name": "r²SCAN+rVV10 without spin–orbit coupling or phonons, as the bare bands' conductivity masses, averaged over each edge's carriers at 300 K", "program": "The DFT code and BoltzTraP2 26.3.1"}, "notes": ["A carrier's mass is the harmonic mean over directions.", "The distance to the next band is the least at one k-point, among the states within 0.1 eV of the edge.", "The masses are averaged over magnetic domains.", "The moments are held in their order, which a real crystal may have lost at 300 K. Another order, even of nearly the same energy, can halve or double a heavy mass.", "Values are capped at 50 mₑ. A heavier mass is only rough, and the interpolation's noise can make it far too light.", "The remaining notes are on the crystal's structure and ground state.", "Without a U, the gap in r²SCAN+rVV10 of a compound with moments on an open d shell can be several times too narrow.", "r²SCAN+rVV10 can choose the wrong magnetic order, or give one to a crystal that really has none."], "caution": "Some of these results are doubtful; see the notes after them.", "values": {"electron_mass_mₑ": 32, "electron_masses_by_direction_mₑ": {"along a": 13, "along c": "over 50", "along b": "over 50"}, "electron_density_of_states_mass_mₑ": 14, "effective_density_of_conduction_states_at_300_K_per_cm3": 1.3e+21, "distance_to_the_next_conduction_band_of_its_spin_eV": 0.0, "hole_mass_mₑ": 40, "hole_masses_by_direction_mₑ": {"along a": 25, "along b": 28, "along c": "over 50"}, "hole_density_of_states_mass_mₑ": 15, "effective_density_of_valence_states_at_300_K_per_cm3": 1.5e+21, "distance_to_the_next_valence_band_of_its_spin_eV": 0.0}, "structure": {"origin_choice": 2, "cell": {"a": 5.645, "b": 13.716, "c": 24.701}, "sites": [["Cs", "16g", 0.125, 0.125, 0.4492], ["Co", "8a", 0.125, 0.125, 0.125], ["Ti", "8b", 0.125, 0.125, 0.625], ["S", "32h", 0.1273, 0.2828, 0.3245]], "relaxed_in": "r²SCAN+rVV10", "starting_structure": "a calculated one from the Alexandria database"}, "ground_state": {"method": "r²SCAN+rVV10", "program": "dft", "energy_above_hull_meV_per_atom": 0, "magnetic_order": "antiferromagnetic"}, "notes_on_the_results": {"notes": ["Electrons: 13.2 mₑ along a, 110 along c and 140 along b, with a harmonic mean of 32.5. Their density-of-states mass, with all bands and valleys, is 14.2 mₑ. At the edge's own wavevector, the next band of its spin lies 0.03 eV higher. Among the states within 0.1 eV of the edge, that vertical distance falls to zero.", "Holes: 25.4 mₑ along a, 28.2 along b and 1000 along c, with a harmonic mean of 39.6. Their density-of-states mass, with all bands and valleys, is 15.1 mₑ. Two bands of one spin meet at the edge, to within 5 meV.", "The gap of these bands, 1.55 eV, is well under HSE06's, 3.23, but HSE06 can overstate the gaps of such compounds, so either may be the nearer.", "The magnetic cell is twice as large as the crystal's primitive cell. That folds the bands, so the next band can be the same one, brought from another wavevector."], "on_the_method": {"known_error": "We have no test on magnets or on bands as narrow as its electrons' and holes', whose masses depend strongly on the functional, and whose real carriers often hop as small polarons."}}, "run_times": {"this_property": ["r²SCAN+rVV10 single point with band energies, 7 runs (32 atoms, 60 k-points, spin-polarised): from 2.8 min (bands at 111 k-points) to 15 min (bands at 160 k-points) on 16 vCPUs, summing to 52 min.", "BoltzTraP2, band interpolation and Boltzmann transport (32 atoms, 32 bands, 116 irreducible k-points): 4 s on 4 vCPUs (AMD EPYC).", "Together these used 14 vCPU-hours."]}}